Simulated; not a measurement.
{"formula": "Hg2SnSe4", "space_group": "I-4", "property": "second-order optical susceptibility", "method": {"name": "r²SCAN perturbation theory to third order, for the electrons at low frequency with the ions held, on the structure from r²SCAN+rVV10", "program": "The DFT code, with our own scripts for the figures over directions", "known_error": "The error of these figures isn't known, since our tests against measurement counted no such run."}, "notes": ["The response has local fields but no excitons, and keeps r²SCAN's own gap, which is about 0.6 eV on its k-mesh, though a mesh can miss the band edges.", "The values leave out spin–orbit coupling.", "The remaining notes are on the crystal's structure and ground state.", "Without spin–orbit coupling, a narrow gap in r²SCAN+rVV10 of a compound of Sb, Te, Hg or Tl can be too wide as well as too narrow.", "With spin–orbit coupling a gap in r²SCAN+rVV10 is usually too narrow, so it needn't be nearer the real one than the gap without."], "caution": "Some of these results are doubtful; see the notes after them.", "values": {"powder_d_pm_per_V": null, "largest_d_with_pump_and_harmonic_polarised_alike_pm_per_V": null}, "structure": {"cell": {"a": 5.821, "c": 11.62}, "sites": [["Hg", "2a", 0, 0, 0], ["Hg", "2c", 0, 0.5, 0.25], ["Sn", "2b", 0, 0, 0.5], ["Se", "8g", 0.2069, 0.2734, 0.637]], "relaxed_in": "r²SCAN+rVV10", "starting_structure": "a measured one from the Crystallography Open Database"}, "ground_state": {"method": "r²SCAN+rVV10", "program": "dft", "energy_above_hull_meV_per_atom": 12, "magnetic_order": "none"}, "notes_on_the_results": {"notes": ["This run failed a check, so its figures are only in these notes, as calculated, and aren't given as values. In r²SCAN+rVV10 the least direct gap is only 0.56 eV, under our limit of 0.7 eV, below which a response of third order depends strongly on the gap, and may not be converged.", "d = χ⁽²⁾/2 in pm/V, with x, y and z along a, b and c: d₁₄ = +149, d₃₁ = −43.9, and symmetry gives the rest.", "Kurtz and Perry's root mean square over orientations, as for a powder, is 131 pm/V. With the pump and its harmonic polarised alike, d reaches 179 pm/V, at θ = 55° from z and φ = −37° from x.", "The electrons' refractive index at low frequency is 3.108 for light polarised across c and 3.043 along it. Miller's ratio, the powder's d over the cube of the mean susceptibility of 8.53, is 0.212 pm/V. The run bounds its own numerical error at 0.07 pm/V in an entry of d."]}, "run_times": {"this_property": ["r²SCAN DFPT Raman tensors and χ⁽²⁾ with their ground state (7 atoms, 4×4×4 k-mesh, 9×9×9 k-mesh for the density and further k-points of its own for the field's response): 15 min on 16 vCPUs (AMD EPYC)."]}}